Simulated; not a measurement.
{"formula": "C13H13N3O3", "space_group": "P-1", "property": "electric field gradients and quadrupole couplings", "method": {"name": "r²SCAN+rVV10", "program": "dft", "known_error": "In our tests on 74 crystals, 83 quadrupole couplings of various elements lay typically 10% from the measured ones, and within 25% four times in five, though small ones can be far off."}, "notes": ["The gradients are for atoms at rest. Vzz is the tensor's principal value of largest size. A coupling is the size of eQVzz/h, for the isotope's tabulated quadrupole moment Q (Stone, IAEA, INDC(NDS)-0833, 2021). A site's number counts its element's sites in the structure's order.", "Our tests had no ²H, and no ¹⁴N in a molecule. Where water or a CH₃, NH₃ or NH₄ group turns, a measured coupling is an average, and can be far smaller."], "caution": "Some of these results are doubtful; see the notes after them.", "structure": {"cell": {"a": 7.871, "b": 8.094, "c": 10.227, "alpha": 67.89, "beta": 75.48, "gamma": 76.19}, "sites": [["C", "2i", 0.0053, 0.3249, 0.1635], ["C", "2i", 0.1318, 0.7812, 0.8035], ["C", "2i", 0.1568, 0.5181, 0.147], ["C", "2i", 0.2285, 0.1549, 0.0119], ["C", "2i", 0.2484, 0.1509, 0.4342], ["C", "2i", 0.2559, 0.4453, 0.5138], ["C", "2i", 0.2542, 0.0016, 0.3962], ["C", "2i", 0.2692, 0.4101, 0.0727], ["C", "2i", 0.2985, 0.729, 0.7412], ["C", "2i", 0.3955, 0.2397, 0.3873], ["C", "2i", 0.4058, 0.9382, 0.3128], ["C", "2i", 0.4484, 0.9737, 0.733], ["C", "2i", 0.4489, 0.8223, 0.6978], ["H", "2i", 0.0944, 0.9054, 0.8287], ["H", "2i", 0.1306, 0.1974, 0.5006], ["H", "2i", 0.1345, 0.489, 0.4683], ["H", "2i", 0.1392, 0.9335, 0.4325], ["H", "2i", 0.1559, 0.1955, 0.9237], ["H", "2i", 0.2046, 0.0225, 0.0878], ["H", "2i", 0.2344, 0.3393, 0.618], ["H", "2i", 0.2922, 0.5595, 0.5259], ["H", "2i", 0.3224, 0.6035, 0.7193], ["H", "2i", 0.33, 0.0216, 0.798], ["H", "2i", 0.3702, 0.1504, 0.9698], ["H", "2i", 0.4038, 0.4108, 0.0145], ["H", "2i", 0.4085, 0.8223, 0.283], ["O", "2i", 0.0869, 0.7586, 0.2261], ["O", "2i", 0.3518, 0.7063, 0.1037], ["O", "2i", 0.4018, 0.3859, 0.4182], ["N", "2i", 0.0048, 0.5339, 0.7975], ["N", "2i", 0.172, 0.2887, 0.0835], ["N", "2i", 0.2004, 0.6683, 0.1607]], "relaxed_in": "r²SCAN+rVV10", "starting_structure": "a measured one from the Crystallography Open Database"}, "values": {"sites": {"C1": {"Vzz_1e21_V_per_m2": -2.24, "asymmetry": 0.3}, "C2": {"Vzz_1e21_V_per_m2": 1.72, "asymmetry": 0.92}, "C3": {"Vzz_1e21_V_per_m2": 2.03, "asymmetry": 0.06}, "C4": {"Vzz_1e21_V_per_m2": 3.91, "asymmetry": 0.11}, "C5": {"Vzz_1e21_V_per_m2": 1.89, "asymmetry": 0.3}, "C6": {"Vzz_1e21_V_per_m2": 4.69, "asymmetry": 0.08}, "C7": {"Vzz_1e21_V_per_m2": 3.06, "asymmetry": 0.15}, "C8": {"Vzz_1e21_V_per_m2": -2.6, "asymmetry": 0.42}, "C9": {"Vzz_1e21_V_per_m2": 3.44, "asymmetry": 0.26}, "C10": {"Vzz_1e21_V_per_m2": -3.48, "asymmetry": 0.04}, "C11": {"Vzz_1e21_V_per_m2": 2.51, "asymmetry": 0.05}, "C12": {"Vzz_1e21_V_per_m2": 2.8, "asymmetry": 0.24}, "C13": {"Vzz_1e21_V_per_m2": 1.81, "asymmetry": 0.43}, "H1": {"Vzz_1e21_V_per_m2": 2.85, "asymmetry": 0.09, "isotope": "2H", "quadrupole_coupling_size_MHz": 0.197, "highest_NQR_line_MHz": 0.152}, "H2": {"Vzz_1e21_V_per_m2": 2.9, "asymmetry": 0.1, "isotope": "2H", "quadrupole_coupling_size_MHz": 0.201, "highest_NQR_line_MHz": 0.155}, "H3": {"Vzz_1e21_V_per_m2": 2.71, "asymmetry": 0.09, "isotope": "2H", "quadrupole_coupling_size_MHz": 0.187, "highest_NQR_line_MHz": 0.145}, "H4": {"Vzz_1e21_V_per_m2": 2.9, "asymmetry": 0.06, "isotope": "2H", "quadrupole_coupling_size_MHz": 0.201, "highest_NQR_line_MHz": 0.154}, "H5": {"Vzz_1e21_V_per_m2": 2.66, "asymmetry": 0.09, "isotope": "2H", "quadrupole_coupling_size_MHz": 0.184, "highest_NQR_line_MHz": 0.142}, "H6": {"Vzz_1e21_V_per_m2": 2.66, "asymmetry": 0.08, "isotope": "2H", "quadrupole_coupling_size_MHz": 0.184, "highest_NQR_line_MHz": 0.142}, "H7": {"Vzz_1e21_V_per_m2": 2.72, "asymmetry": 0.07, "isotope": "2H", "quadrupole_coupling_size_MHz": 0.188, "highest_NQR_line_MHz": 0.144}, "H8": {"Vzz_1e21_V_per_m2": 2.78, "asymmetry": 0.08, "isotope": "2H", "quadrupole_coupling_size_MHz": 0.192, "highest_NQR_line_MHz": 0.148}, "H9": {"Vzz_1e21_V_per_m2": 2.81, "asymmetry": 0.04, "isotope": "2H", "quadrupole_coupling_size_MHz": 0.194, "highest_NQR_line_MHz": 0.147}, "H10": {"Vzz_1e21_V_per_m2": 2.93, "asymmetry": 0.07, "isotope": "2H", "quadrupole_coupling_size_MHz": 0.203, "highest_NQR_line_MHz": 0.156}, "H11": {"Vzz_1e21_V_per_m2": 2.73, "asymmetry": 0.1, "isotope": "2H", "quadrupole_coupling_size_MHz": 0.189, "highest_NQR_line_MHz": 0.146}, "H12": {"Vzz_1e21_V_per_m2": 2.82, "asymmetry": 0.09, "isotope": "2H", "quadrupole_coupling_size_MHz": 0.195, "highest_NQR_line_MHz": 0.15}, "H13": {"Vzz_1e21_V_per_m2": 2.85, "asymmetry": 0.08, "isotope": "2H", "quadrupole_coupling_size_MHz": 0.197, "highest_NQR_line_MHz": 0.152}, "O1": {"Vzz_1e21_V_per_m2": -21.6, "asymmetry": 0.82, "isotope": "17O", "quadrupole_coupling_size_MHz": 13.4, "highest_NQR_line_MHz": 3.64}, "O2": {"Vzz_1e21_V_per_m2": -20.7, "asymmetry": 0.93, "isotope": "17O", "quadrupole_coupling_size_MHz": 12.8, "highest_NQR_line_MHz": 3.43}, "O3": {"Vzz_1e21_V_per_m2": 17.3, "asymmetry": 0.6, "isotope": "17O", "quadrupole_coupling_size_MHz": 10.7, "highest_NQR_line_MHz": 3.02}, "N1": {"Vzz_1e21_V_per_m2": -7.55, "asymmetry": 0.27, "Vzz_axis": "at 51° to its shortest bond (to C)", "isotope": "14N", "quadrupole_coupling_size_MHz": 3.73, "highest_NQR_line_MHz": 3.05}, "N2": {"Vzz_1e21_V_per_m2": -4.3, "asymmetry": 0.11, "Vzz_axis": "at 87° to its shortest bond (to C)", "isotope": "14N", "quadrupole_coupling_size_MHz": 2.13, "highest_NQR_line_MHz": 1.65}, "N3": {"Vzz_1e21_V_per_m2": -1.96, "asymmetry": 0.82, "Vzz_axis": "at 61° to its shortest bond (to O)", "isotope": "14N", "quadrupole_coupling_size_MHz": 0.97, "highest_NQR_line_MHz": 0.925}}}, "ground_state": {"method": "r²SCAN+rVV10", "program": "dft", "energy_above_hull_meV_per_atom": 325, "magnetic_order": "none"}, "notes_on_the_results": {"notes": ["By Löwdin's projections, N1's p orbital along the axis of Vzz holds 1.57 electrons, and the two across it 1.18 each on average; N2's p orbital along the axis of Vzz holds 1.43 electrons, and the two across it 1.19 each on average; N3's p orbital along the axis of Vzz holds 1.13 electrons, and the two across it 1.08 each on average. These counts move charge from anions to cations, so they compare only between sites with like neighbours, and to about 0.03 electron. In our tests such counts followed large changes of a gradient, but not always those of about 10%.", "Where the asymmetry is near 1, Vzz's sign and axis say little.", "The remaining notes are on the crystal's structure and ground state.", "In our tests on crystals of molecules, so narrow a gap in r²SCAN+rVV10 was typically 25 to 40% narrower than HSE06's, which may itself be too narrow."]}, "run_times": {"this_property": ["r²SCAN+rVV10 single point with electric field gradients (64 atoms, 80 k-points): 30 s on 16 vCPUs (AMD EPYC).", "r²SCAN+rVV10 single point (64 atoms, 80 k-points): 46 s on 16 vCPUs (AMD EPYC).", "Together these used 20 vCPU-minutes."]}}